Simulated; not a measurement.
{"formula": "MgNi4Si2", "space_group": "I4/mcm", "property": "electric field gradients and quadrupole couplings", "method": {"name": "r²SCAN", "program": "our DFT code", "known_error": "In our tests on 74 crystals, 83 quadrupole couplings of various elements lay typically 10% from the measured ones, and within 25% four times in five, though small ones can be far off."}, "notes": ["The gradients are for atoms at rest. Vzz is the tensor's principal value of largest size. A coupling is the size of eQVzz/h, for the isotope's tabulated quadrupole moment Q (Stone, IAEA, INDC(NDS)-0833, 2021).", "The gradient at Ni is less sure than the known error says. In our repeats of gradients over 0.3 × 10²¹ V/m² that passed our other checks, our DFT code's and VASP's sizes differed by over a quarter at 17 of 48 sites of Ni and 12 of 44 of Ir, against 4% of all others."], "caution": "Some of these results are doubtful; see the notes after them.", "values": {"sites": {"Mg": {"Vzz_1e21_V_per_m2": 2.87, "asymmetry": 0.0, "Vzz_axis": "along c", "isotope": "25Mg", "quadrupole_coupling_size_MHz": 13.8, "highest_NQR_line_MHz": 4.15}, "Ni": {"Vzz_1e21_V_per_m2": -4.28, "asymmetry": 0.44, "isotope": "61Ni", "quadrupole_coupling_size_MHz": 16.8, "highest_NQR_line_MHz": 8.66}, "Si": {"Vzz_1e21_V_per_m2": 2.93, "asymmetry": 0.06}}}, "structure": {"cell": {"a": 6.848, "c": 7.432}, "sites": [["Mg", "4a", 0, 0, 0.25], ["Ni", "16l", 0.1462, 0.6462, 0.1604], ["Si", "8h", 0.3492, 0.8492, 0]], "relaxed_in": "r²SCAN", "starting_structure": "a guess, made by putting other elements into a structure that a learned potential had relaxed, and scaling its cell"}, "ground_state": {"method": "r²SCAN", "program": "our DFT code", "energy_above_hull_meV_per_atom": 85, "magnetic_order": "none"}, "notes_on_the_results": {"notes": ["At Ni and Si, a coarser mesh of k-points may change the gradient by up to a quarter, or by 0.04 × 10²¹ V/m² where it is small."]}, "run_times": {"this_property": ["Our DFT code, r²SCAN single point with electric field gradients (14 atoms, 11×11×11 k-mesh): 9 s on 16 vCPUs (AMD EPYC).", "Our DFT code, r²SCAN single point with electric field gradients (14 atoms, 8×8×8 k-mesh): 23 s on 4 vCPUs (AMD EPYC).", "Together these used 3.9 vCPU-minutes."]}}